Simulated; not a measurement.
{"conductor": "Rh (fcc)", "boundary": "Σ25 (710)[001] symmetric tilt boundary", "disorientation_deg": 16.3, "series": ["The resistance of grain boundaries in Rh (fcc): symmetric tilt about [001]", "The resistance of the Σ25 (710)[001] symmetric tilt boundary in cubic conductors"], "method": "Landauer transmission at zero bias between two semi-infinite perfect crystals, from plane-wave PAW DFT in our DFT code, in r²SCAN, PBEsol and LAK (the meta-GGA of Lebeda, Aschebrock and Kümmel), all on one structure. The junction's potential comes from a slab of 178 atoms, with about 15 Å or more of each crystal, k-points that span 38 Å or more, a Gaussian smearing of 0.1 eV and no search for lower electronic states. The program then solved that slab again with Fermi–Dirac occupations at 300 K, on k-points that it chose for an error of 1% in the resistance (126 inequivalent ones in r²SCAN, where the table of runs counts the first run's). Each crystal's potential comes from a bulk run of its own. The plane waves fade out smoothly around 450 eV in r²SCAN, 360 eV in PBEsol and 570 eV in LAK. The conductance per area, G, is averaged over the electrons' energies at 300 K, with the atoms at rest, and is summed over 176 inequivalent k-points in r²SCAN, which the program refined. With G₁ and G₂ the perfect crystals' ballistic conductances, the specific resistance is 1/G − (1/G₁ + 1/G₂)/2, a formula that takes the arriving electrons' directions to be randomised. 1 fΩ m² is 10⁻¹⁵ Ω m².", "structure_found_by": "The clean boundary is flat, ordered and at 0 K. 575 trials on interatomic potentials, ranked by the learned potential PET-MAD, proposed its forms. r²SCAN relaxed the best in a periodic bicrystal, whose boundaries are about 12 Å apart, and this is the lowest that ended soundly, or the simplest that ties with it. It was then set between two perfect crystals at r²SCAN's lattice, which were held at the offset of that bicrystal's grains, and r²SCAN relaxed the 18 Å between them again, in a slab with about 7 Å or more of each.", "tests": "On 15 ordered grain boundaries in 11 conductors, 25 Å of each crystal in the slab changed the resistance by at most 0.5%. Relaxing a region about 10 Å thicker around each of those boundaries changed its resistance by at most 2%. As a second code, SIESTA with TBtrans repeated 200 of our smaller ordered boundaries in PBEsol, on the same structures and by the same formula. Of those, 95 had a guest, and 183 were drawn at random. It gave no result on 2 more. Our DFT code's whole resistance differed from SIESTA's by a median 1.3%, and by at most 20%.", "lab_check": "This method missed its lab check. As a share of what measured polycrystals show for each boundary crossed, which is itself uncertain by up to twofold, the median resistance of clean coincidence boundaries was about 90% in Al, 20% in Cu and 20% in Ni. Against less certain measurements it was about 50% in Au and 80% in Mo. Aluminium's coherent twin resisted 9 times as much as in its one measurement, in each of two programs. Earlier studies by this method missed too, as real boundaries in bulk metals resisted more than the calculated ones.", "results": {"r²SCAN": {"specific_resistance_fOhm_m2": 0.262, "conductance_per_fOhm_m2": 1.467, "perfect_crystal's_ballistic_conductance_per_fOhm_m2": 2.38, "percent_of_channels_reflected": 38.4, "program's_estimate_of_the_k_sum's_error_in_the_conductance_percent": 0.8}, "PBEsol": {"specific_resistance_fOhm_m2": 0.269, "conductance_per_fOhm_m2": 1.444, "perfect_crystal's_ballistic_conductance_per_fOhm_m2": 2.36, "percent_of_channels_reflected": 38.9, "program's_estimate_of_the_k_sum's_error_in_the_conductance_percent": 0.8}, "LAK": {"specific_resistance_fOhm_m2": 0.254, "conductance_per_fOhm_m2": 1.488, "perfect_crystal's_ballistic_conductance_per_fOhm_m2": 2.39, "percent_of_channels_reflected": 37.8, "program's_estimate_of_the_k_sum's_error_in_the_conductance_percent": 0.7}}, "range_across_methods_as_percent_of_their_mean": 5.9, "resistivity_that_one_such_boundary_across_a_line_every_10_nm_would_add_uOhm_cm": {"r²SCAN": 2.62, "PBEsol": 2.69, "LAK": 2.54}, "copper_calculated_likewise": {"boundary": "Σ25 (710)[001] symmetric tilt boundary", "specific_resistance_fOhm_m2": {"r²SCAN": 0.0834, "PBEsol": 0.0826, "LAK": 0.0864}, "this_boundary's_over_that": {"r²SCAN": 3.1, "PBEsol": 3.3, "LAK": 2.9}}, "the_boundary": {"about": "In r²SCAN, for the clean boundary in the periodic bicrystal. A bond joins atoms within 3.24 Å. An atom is disturbed if its neighbours lie, as a root mean square, over a tenth of the shortest bond from their places in either grain.", "lattice_constants_A": [3.801, 3.801, 3.801], "energy_J_m2": 1.54, "excess_volume_A3_per_A2": 0.28, "repeat's_area_A2": 51.1, "the_boundary's_plane_is": "no mirror or glide plane", "disturbed_atoms_per_nm2": 25.5, "net_bonds_missing_per_nm2": 17.6, "shortest_distances_A": {"bicrystal": {"Rh–Rh": 2.31}, "bulk": {"Rh–Rh": 2.69}}}, "its_electrons": {"method": "r²SCAN", "percent_reflected_at_0.15_eV_below_the_Fermi_level_at_it_and_0.15_eV_above": [39, 38, 39], "least_and_most_Bader_charge_e": {"between_the_crystals": {"Rh": [-0.03, 0.02]}, "in_the_lower_crystal": {"Rh": 0.0}}}, "structure": {"repeat_in_the_plane_A": [[3.8006, 0.0, 0.0], [0.0, 13.4372, 0.0]], "lower_crystal": {"fills_the_heights_below_A": 3.166, "vectors_A": [[-3.8006, 0.0, 0.0], [0.0, -13.4372, 0.0], [1.9003, -1.8812, 0.2687]], "atoms_A": [["Rh", 1.9, 0.016, 5.988]]}, "atoms_between_A": [["Rh", 1.9, 5.381, 3.303], ["Rh", 0.0, 3.499, 3.578], ["Rh", 1.9, 1.624, 3.848], ["Rh", 0.0, 13.19, 4.12], ["Rh", 1.9, 11.314, 4.375], ["Rh", 0.0, 9.433, 4.622], ["Rh", 1.9, 7.535, 4.898], ["Rh", 0.0, 5.634, 5.175], ["Rh", 1.9, 3.747, 5.458], ["Rh", 0.0, 1.881, 5.754], ["Rh", 1.9, 0.026, 6.013], ["Rh", 0.0, 11.59, 6.265], ["Rh", 1.9, 9.71, 6.498], ["Rh", 0.0, 7.816, 6.73], ["Rh", 1.9, 5.9, 7.027], ["Rh", 0.0, 3.99, 7.342], ["Rh", 1.9, 2.124, 7.68], ["Rh", 0.0, 0.301, 7.954], ["Rh", 1.9, 11.909, 8.158], ["Rh", 0.0, 9.999, 8.353], ["Rh", 1.9, 8.072, 8.573], ["Rh", 0.0, 6.182, 8.851], ["Rh", 1.9, 4.263, 9.188], ["Rh", 0.0, 2.369, 9.653], ["Rh", 1.9, 0.589, 10.006], ["Rh", 0.0, 12.162, 10.097], ["Rh", 1.9, 10.279, 10.168], ["Rh", 0.0, 8.295, 10.37], ["Rh", 1.9, 6.383, 10.721], ["Rh", 0.0, 4.59, 10.881], ["Rh", 1.9, 2.754, 11.849], ["Rh", 1.9, 8.56, 12.038], ["Rh", 0.0, 10.358, 12.043], ["Rh", 1.9, 12.27, 12.044], ["Rh", 0.0, 0.81, 12.049], ["Rh", 0.0, 4.492, 13.186], ["Rh", 1.9, 6.342, 13.34], ["Rh", 0.0, 8.264, 13.698], ["Rh", 1.9, 10.264, 13.915], ["Rh", 0.0, 12.156, 13.985], ["Rh", 1.9, 0.601, 14.056], ["Rh", 0.0, 2.344, 14.486], ["Rh", 1.9, 4.234, 14.893], ["Rh", 0.0, 6.143, 15.206], ["Rh", 1.9, 8.037, 15.493], ["Rh", 0.0, 9.969, 15.722], ["Rh", 1.9, 11.884, 15.926], ["Rh", 0.0, 0.266, 16.141], ["Rh", 1.9, 2.095, 16.411], ["Rh", 0.0, 3.968, 16.743], ["Rh", 1.9, 5.871, 17.047], ["Rh", 0.0, 7.784, 17.338], ["Rh", 1.9, 9.679, 17.572], ["Rh", 0.0, 11.553, 17.818], ["Rh", 1.9, 13.428, 18.077], ["Rh", 0.0, 1.85, 18.328], ["Rh", 1.9, 3.719, 18.625], ["Rh", 0.0, 5.606, 18.903], ["Rh", 1.9, 7.501, 19.174], ["Rh", 0.0, 9.395, 19.452], ["Rh", 1.9, 11.278, 19.704], ["Rh", 0.0, 13.155, 19.963], ["Rh", 1.9, 1.591, 20.238], ["Rh", 0.0, 3.467, 20.503], ["Rh", 1.9, 5.349, 20.773], ["Rh", 0.0, 7.238, 21.044]], "upper_crystal": {"fills_the_heights_above_A": 21.181, "vectors_A": [[3.8006, 0.0, 0.0], [0.0, 13.4372, 0.0], [-1.9003, 1.8812, 0.2687]], "atoms_A": [["Rh", 1.9, 13.421, 18.091]]}}, "run_times": ["r²SCAN relaxation between two leads, in our DFT code (118 atoms): 17 s on one H200.", "r²SCAN transmission in our DFT code (178 atoms): 534 s on one H200.", "PBEsol transmission in our DFT code (178 atoms): 405 s on one H200.", "LAK transmission in our DFT code (178 atoms): 2,640 s on one H200."]}